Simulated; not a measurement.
{"film": "amorphous In–Ga–Zn oxide (In:Ga:Zn = 3:1:2)", "defect": "an oxygen vacancy", "method": "Plane-wave PAW DFT in VASP 6.6.1, with the potentials In_d, Ga_d_GW, Zn, O and H, at 450 eV, in a periodic amorphous cell of about 72 metal atoms, made self-consistent at the one k-point (¼, ¼, ¼). Each run begins with a rough one in PBEsol, which in a charged cell gives a BRMIX warning, as it starts from neutral atoms. Every run is a single point at a structure that r²SCAN relaxed in our DFT code, in a cell that a learned potential had quenched. A defect's structure is a minimum from a search about one site. It needn't be the lowest there, nor its charge the stable one. The cell has one defect for about 100 O, and a uniform background cancels any charge. Its O are matched to the perfect film's by the least movement, which also names any vacant site, and a distance from the defect is from the nearest of that site and its H. The O K edge is the absorption of X-rays by one O's 1s electron, in the dipole approximation, as the mean of three polarisations. The cell is made self-consistent, without spin, with a whole 1s electron or half of one taken from that O and from the cell, in the meta-GGA r²SCAN or LAK. With that density held, the empty levels are found at four special k-points. A line's energy is its level, plus the cost in total energy of the whole hole in the same functional, plus one constant for each method, which puts crystalline ZnO's highest peak at 537.6 eV, the median of seven published spectra, which span 1.1 eV. Lines are Gaussians, 1 eV wide at half height, and there are no vibrations or excitations of a second electron. Everything is for 528 to 548 eV. The edge is where the cross-section first reaches 0.25 Mb, the mean energy is weighted by it, and a peak is a maximum that stands out by 3% of the highest. An initial-state shift is the depth of r²SCAN's 1s level with no hole, less the mean in the perfect cell. For that, the levels of the half of the atoms that lie furthest from the defect are aligned with the perfect cell's. The O is the hydroxyl's, or at a vacancy the one within 4 Å whose level the vacancy changes most, up or down. It's compared with the O at the same site of the perfect film. A film's spectrum would be the mean over all its O. In, Ga and Zn count as bonded to O within 2.65, 2.35 and 2.5 Å, and to H within 2.45, 2.2 and 2.25, and H to O within 1.3.", "film's_making": "The film is modelled by 7 cubic, periodic and stoichiometric cells of 168 atoms, with no surface and no hydrogen of their own. A learned potential cooled each from a melt, at 10 K/ps from 1,900 to 700 K, at no pressure. 1 more of this film's cells was dropped for beginning to crystallise. r²SCAN relaxed the cells to zero pressure, though a cube keeps a shear stress of about 1 GPa, and aged them: it put a vacancy (neutral, and +2) or a proton at each O, or a hydride beside each metal atom, relaxed, undid that and relaxed again, and kept any form that was over 0.04 eV lower with no O–O or metal–metal bond. A wider search can still find lower ones. A sputtered or ALD film isn't made so, and its structure may differ.", "known_errors": "At three sites in r²SCAN with a whole hole, a 3×3×3 mesh in place of the four k-points changed the cross-section by 1% on average, and moved the edge and peaks by at most 0.1 eV, though a faint peak can come or go. No larger cell was tried, and no second code has repeated a spectrum.", "lab_check": "Six measured peaks of crystalline β-Ga₂O₃, In₂O₃ and Mg(OH)₂ were compared with our nearest ones. On the scale that we had fixed beforehand, from the highest peaks of ZnO and MgO, r²SCAN's with a whole hole were 1.0 eV off on average, or 30% of the peaks' spacing, which misses our bar of 15%. That matched different peaks of MgO, so after seeing the spectra we set the scale here on ZnO alone. On it the miss is 0.5 eV (15%) with a whole hole in either functional, which is no fresh test. Half a hole does as well on the oxides, but gives no separate first peak in the hydroxide. The heights weren't checked, and we found no measured spectrum of a film like these or of a defect.", "series": "O K edges: oxygen vacancies in amorphous In–Ga–Zn oxide (In:Ga:Zn = 3:1:2)", "cell": {"name": "cell 7, site 103", "atoms_with_no_defect": "In36 Ga12 Zn24 O96", "side_Å": 12.89, "film's_density_g/cm³": 6.19}, "charge": "0", "metals_about_the_vacant_site_in_the_perfect_film": "In4", "atoms_within_4_Å_of_the_defect_or_described_below,_by_their_numbers_in_this_cell,_xyz_in_Å": "the vacant site: 0.00 0.00 0.00; In 24: 1.30 0.58 1.43; In 27: -0.52 1.21 -1.66; In 29: 1.56 -1.30 -0.76; O 87: 0.69 -0.38 -2.47; In 10: -2.13 -1.51 -0.42; O 143: -1.74 2.06 -0.17; O 139: -0.52 0.19 2.73; O 96: 1.51 -1.99 1.26; O 80: -0.44 -2.62 -0.96; O 115: -2.00 -0.41 -2.22; O 78: -1.64 -2.06 1.60; O 81: 0.51 3.05 -1.12; O 112: 0.61 2.60 2.00; Ga 46: -0.95 3.15 1.09; O 99: -3.43 -0.11 0.60; O 73: 2.84 2.06 0.32; Zn 60: -0.11 -1.63 3.37; In 4: -0.26 -3.58 1.07; O 133: 3.73 -0.56 -0.52; Ga 45: -3.52 1.64 -0.06; In 17: -0.71 -1.75 -3.40; In 5: -2.82 -0.24 2.74; Zn 50: 2.39 2.82 -1.48", "about_this_form": ["In r²SCAN this form's highest filled level lies 0.3 to 0.7 eV under the conduction edge. ", "The film doesn't go back once this defect is undone, so its changes include a lasting rearrangement."], "O": "atom 87", "is": "the most changed O within 4 Å", "neighbours_(and_how_many_O_each_metal_has)": "Zn at 1.95 Å (4 O), In at 2.13 Å (5 O), In at 2.16 Å (5 O), In at 2.17 Å (6 O)", "from_the_defect_Å": 2.59, "in_the_perfect_film": "Zn at 1.93 Å (5 O), In at 2.12 Å (5 O), In at 2.14 Å (6 O), In at 2.36 Å (6 O)", "moved_from_there_Å": 0.18, "initial-state_shift_in_r²SCAN_eV": 0.32, "of_which_the_change_from_the_perfect_film_eV": 0.57, "absorption_in_the_perfect_film": {"cross-section_in_Mb_at_every_0.5_eV_from_528_eV": {"r²SCAN, whole hole": "0.00 0.00 0.00 0.00 0.01 0.02 0.07 0.18 0.40 0.75 1.00 0.86 0.66 0.63 0.68 0.63 0.56 0.56 0.55 0.64 0.79 0.80 0.81 0.84 0.76 0.61 0.51 0.48 0.47 0.44 0.43 0.41 0.39 0.38 0.36 0.33 0.31 0.31 0.33 0.32 0.31", "r²SCAN, half a hole": "0.00 0.00 0.00 0.01 0.02 0.06 0.12 0.22 0.43 0.75 0.99 0.95 0.75 0.69 0.72 0.68 0.67 0.64 0.64 0.76 0.83 0.87 0.96 1.00 0.89 0.76 0.71 0.65 0.58 0.57 0.56 0.52 0.50 0.47 0.41 0.37 0.36 0.38 0.38 0.36 0.35", "LAK, whole hole": "0.00 0.00 0.00 0.00 0.01 0.03 0.08 0.19 0.41 0.77 0.99 0.83 0.64 0.63 0.66 0.59 0.53 0.53 0.52 0.60 0.74 0.76 0.76 0.81 0.75 0.60 0.50 0.48 0.46 0.42 0.41 0.40 0.38 0.38 0.36 0.33 0.30 0.31 0.33 0.32 0.30"}, "peaks_in_eV_(and_Mb)": {"r²SCAN, whole hole": "533.0 (1.00), 535.0 (0.68), 539.4 (0.84)", "r²SCAN, half a hole": "533.2 (1.01), 535.0 (0.72), 539.4 (1.01), 546.8 (0.39)", "LAK, whole hole": "533.0 (0.99), 534.9 (0.66), 539.5 (0.81)"}, "edge_eV": {"r²SCAN, whole hole": 531.7, "r²SCAN, half a hole": 531.58, "LAK, whole hole": 531.68}, "mean_energy_eV": {"r²SCAN, whole hole": 538.59, "r²SCAN, half a hole": 538.77, "LAK, whole hole": 538.59}}, "absorption_with_the_defect": {"cross-section_in_Mb_at_every_0.5_eV_from_528_eV": {"r²SCAN, whole hole": "0.00 0.00 0.00 0.00 0.01 0.04 0.12 0.28 0.48 0.69 0.82 0.75 0.63 0.56 0.61 0.70 0.70 0.65 0.62 0.68 0.82 0.84 0.72 0.64 0.63 0.57 0.52 0.51 0.53 0.51 0.45 0.41 0.39 0.37 0.35 0.35 0.36 0.36 0.34 0.31 0.29", "r²SCAN, half a hole": "0.00 0.00 0.00 0.01 0.05 0.12 0.23 0.41 0.57 0.72 0.81 0.84 0.74 0.64 0.68 0.73 0.72 0.69 0.71 0.86 0.97 0.93 0.84 0.79 0.73 0.67 0.66 0.69 0.68 0.61 0.56 0.53 0.48 0.45 0.43 0.42 0.42 0.40 0.37 0.34 0.34", "LAK, whole hole": "0.00 0.00 0.00 0.00 0.01 0.05 0.14 0.29 0.47 0.67 0.78 0.72 0.61 0.56 0.62 0.68 0.67 0.61 0.59 0.66 0.79 0.78 0.66 0.60 0.60 0.54 0.50 0.50 0.52 0.50 0.43 0.40 0.39 0.37 0.36 0.35 0.36 0.36 0.33 0.30 0.29"}, "peaks_in_eV_(and_Mb)": {"r²SCAN, whole hole": "533.1 (0.82), 535.7 (0.71), 538.3 (0.86)", "r²SCAN, half a hole": "533.4 (0.84), 535.6 (0.73), 538.0 (0.97), 541.7 (0.69)", "LAK, whole hole": "533.0 (0.78), 535.6 (0.69), 538.2 (0.81), 542.0 (0.53)"}, "edge_eV": {"r²SCAN, whole hole": 531.43, "r²SCAN, half a hole": 531.05, "LAK, whole hole": 531.39}, "mean_energy_eV": {"r²SCAN, whole hole": 538.64, "r²SCAN, half a hole": 538.68, "LAK, whole hole": 538.64}}, "change_from_the_perfect_film_eV": {"edge": {"r²SCAN, whole hole": -0.27, "r²SCAN, half a hole": -0.53, "LAK, whole hole": -0.28}, "mean energy": {"r²SCAN, whole hole": 0.05, "r²SCAN, half a hole": -0.09, "LAK, whole hole": 0.05}}, "run_times": ["r²SCAN ground state, with core levels and field gradients, in VASP, 2 runs (167 to 168 atoms): 721 to 758 s each on 16 vCPUs (AMD EPYC).", "r²SCAN single point with a core hole, and its absorption at that density, in VASP, 2 runs (167 to 168 atoms): 2,463 to 2,735 s each on 16 vCPUs (AMD EPYC).", "r²SCAN single point with half a core hole, and its absorption at that density, in VASP, 2 runs (167 to 168 atoms): 1,511 to 2,809 s each on 16 vCPUs (AMD EPYC).", "LAK single point with a core hole, and its absorption at that density, in VASP, 2 runs (167 to 168 atoms): 2,155 to 3,121 s each on 16 vCPUs (AMD EPYC, Intel Xeon).", "LAK ground state, with core levels and field gradients, in VASP, 2 runs (167 to 168 atoms): 786 to 809 s each on 16 vCPUs (AMD EPYC)."]}